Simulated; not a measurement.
{"material": "amorphous HfO₂", "defect": "Nb in place of Hf", "method": "These results are calculated by density functional theory, in the hybrid HSE06 unless a key names another functional. The film is modelled by 6 periodic cells, with no surface, which were chosen from 12 for a low energy and a wide gap. First the learned potential PET-MAD-S 1.6 quenched them from the melt at about 70 K/ps, with springs to keep hot anions from pairing. r²SCAN then aged each by keeping whichever of over 100 local disturbances lowered it, and r²SCAN+rVV10 relaxed it to zero stress. Plain r²SCAN then relaxed its atoms once more. Each site is a random Hf atom of a cell. The film only relaxes about the defect, and isn't melted or annealed with it, so an impurity that was there during growth may be bonded otherwise. Our plane-wave PAW DFT code relaxed each charge at fixed volume and spin, first in r²SCAN (500 eV) from distorted starts and from the neighbouring charges' structures, and then in HSE06 (450 eV) from the best of those, at Γ. Spin–orbit coupling and zero-point motion are left out. Charged cells have Kumagai and Oba's correction, and vertical levels that of Gake et al., both in our own code, with the film's dielectric constants from perturbation theory in r²SCAN, at Γ in one to three of its cells.", "known_error": "In our tests, mostly on vacancies, H and main-group guests in oxides and nitrides, a site's thermodynamic level in HSE06 moved by 0.05 eV in VASP at the same structures (root mean square), by 0.2 in a cell four times as large, and by 0.2 with 60% more starts, which moved a mean of six sites by 0.1. Most hardly moved, and a few by 1 eV or more. Those starts moved HSE06's vertical levels by 0.4 eV, and formation energies in both HSE06 and r²SCAN by 0.2, apart from two sites in Si₃N₄. Where we compared them, HSE06's gaps of such cells lay from about 1.5 eV under measured ones (SiO₂ and AlN) to about 1 over (Nb₂O₅), so whether a level near an edge is in a real film's gap isn't settled.", "check_against_measurements": "In HSE06, eleven vertical levels in amorphous oxides were 0.9 eV from measured absorption, photoemission and detrapping energies (root mean square), which misses our bar of 0.6, though an absorption also has the attraction that these leave out. The error in a change was 1.2 eV, against 2.1 for predicting none. HSE06's thermodynamic levels in two silicate glasses failed against redox potentials in melts: under 80% of pairs were in order, and changes were worse than predicting none. A melt compensates each charge and these cells don't, and the errors follow the defect's charge, by about 1 eV for each unit.", "definitions": "A level is the Fermi level at which two relaxed charges are equal in energy, whatever barrier lies between them. A vertical level keeps the atoms of its first charge, and has no attraction between electron and hole. Each method's edges are its own highest filled and lowest empty levels of the same cell with nothing added. They can be tail states, and they and the film's own traps can lie on the miscoordinated atoms that a fast quench leaves. U is the level at which a charge gains an electron less that at which it loses one. It is given only at sites where every carrier is on or beside the defect, and the spin on the Nb changes in both steps with no bond between anions made or broken, so its mean needn't be the difference of the mean levels. A carrier counts as spread if under about half of it lies in a sphere of 15 atoms' volume. So small a cell can't hold a shallow, hydrogen-like state. A state with no unpaired electron is spin-restricted. Each method has its own state of each charge, which is the lowest that it found, except that one with a spread carrier has to be 0.7 eV lower to count, and one with a carrier trapped elsewhere 0.5 eV. Charges that weren't tried can be lower, as the film itself can trap further carriers. A bond is any contact within 0.45 Å of the covalent radii's sum that no third atom bridges at over 80°. Formation energies have the Fermi level at the method's own valence edge, and exchange atoms with bcc Nb and hcp Hf. They leave out what the glass itself gained, where undoing the defect shows a gain. If the Nb held all the change, its formal valence would be the charge plus 4. An atom's spin or share is that in its Voronoi cell.", "charges_tried": ["+1", "0", "−1"], "site": "2 of 6", "place_angstrom": [9.47, 2.66, 7.6], "bonds_of_the_Hf_that_was_there_in_r2scan": "O at 1.96, O at 1.98, O at 2.02, O at 2.13, O at 2.16, O at 2.48, O at 2.77 Å", "the_host_cells_atoms_by_number_of_bonds_in_r2scan": {"Hf": {"6": 9, "7": 20, "8": 6, "9": 1}, "O": {"2": 1, "3": 37, "4": 32, "5": 2}}, "structure_before_relaxing_made_from_the_r2scan_host": {"lattice_angstrom": [[10.716, 0.198, -0.135], [0.195, 10.856, 0.181], [-0.131, 0.181, 10.721]], "positions_angstrom": {"Hf1": [1.67, 3.96, 5.41], "Hf2": [6.84, 9.04, 3.73], "Hf3": [1.4, 0.49, 5.13], "Hf4": [10.37, 1.7, 2.47], "Hf5": [6.75, 5.89, 2.44], "Hf6": [5.94, 1.47, 8.75], "Hf7": [9.3, 11.17, 10.78], "Hf8": [10.06, 5.91, 7.61], "Hf9": [9.34, 3.9, 4.69], "Hf10": [2.89, 4.46, 9.14], "Hf11": [5.9, 4.32, 7.35], "Hf12": [5.94, 4.17, 10.67], "Hf13": [2.96, 1.64, 7.52], "Hf14": [10.06, 9.2, 4.92], "Hf15": [5.26, 6.97, 9.06], "Hf16": [3.14, 9.58, 9.57], "Hf17": [7.66, 6.71, 5.67], "Hf18": [6.6, 9.41, 0.5], "Hf19": [2.44, 4.19, 1.81], "Hf20": [4.82, 9.37, 6.46], "Hf21": [9.97, 4.2, 0.06], "Hf22": [1.61, 8.99, 2.24], "Hf23": [10.19, 6.52, 2.88], "Hf24": [7.77, 9.19, 8.01], "Hf25": [6.88, 1.93, 2.2], "Hf26": [0.23, 10.12, 8.13], "Hf27": [4.4, 6.13, 4.87], "Hf28": [4.11, 7.13, 1.28], "Hf29": [2.0, 7.46, 6.84], "Hf30": [1.72, 1.21, 0.14], "Hf31": [8.98, 7.84, 10.76], "Hf32": [4.57, 2.64, 4.63], "Hf33": [1.31, 6.86, 10.36], "Hf34": [4.22, 10.75, 2.73], "Hf35": [7.54, 0.67, 5.51], "O36": [5.91, 6.32, 6.53], "O37": [1.08, 9.46, 6.24], "O38": [8.3, 10.36, 4.19], "O39": [10.89, 7.74, 1.1], "O40": [1.42, 5.94, 8.25], "O41": [3.9, 3.96, 0.49], "O42": [8.36, 4.91, 6.44], "O43": [4.77, 8.72, 10.52], "O44": [1.63, 2.27, 1.87], "O45": [2.92, 12.92, 5.52], "O46": [9.86, 4.17, 8.78], "O47": [5.77, 6.01, 0.48], "O48": [3.08, 4.05, 3.8], "O49": [10.38, 2.18, 0.23], "O50": [2.34, 2.45, 9.4], "O51": [8.77, 2.79, 3.06], "O52": [10.02, 6.48, 9.68], "O53": [5.26, 10.09, 4.49], "O54": [4.22, 5.5, 7.98], "O55": [8.57, 6.46, 1.55], "O56": [6.48, 1.84, 4.32], "O57": [3.57, 8.38, 7.98], "O58": [6.67, 10.97, 7.29], "O59": [7.33, 10.84, 9.79], "O60": [0.13, 5.08, 4.43], "O61": [7.0, 8.8, 5.87], "O62": [0.42, 2.4, 4.34], "O63": [8.83, 2.14, 5.75], "O64": [1.35, 4.74, 10.56], "O65": [10.68, 10.97, 4.02], "O66": [6.36, 8.0, 1.96], "O67": [7.37, 2.75, 7.96], "O68": [8.59, 9.35, 1.06], "O69": [3.64, 8.67, 2.54], "O70": [2.53, 3.62, 7.25], "O71": [4.54, 1.8, 2.78], "O72": [8.55, 0.98, 1.52], "O73": [10.65, 4.05, 6.44], "O74": [2.51, 5.83, 5.66], "O75": [3.22, 0.0, 0.67], "O76": [6.55, 5.36, 8.98], "O77": [4.63, 5.95, 2.85], "O78": [8.79, 7.82, 4.11], "O79": [1.26, 8.44, 8.75], "O80": [4.18, 0.38, 8.78], "O81": [0.54, 10.55, 1.32], "O82": [3.32, 10.74, 6.54], "O83": [2.19, -0.24, 3.37], "O84": [8.21, 5.38, 3.88], "O85": [5.37, 4.34, 5.25], "O86": [2.31, 6.24, 1.68], "O87": [6.34, 3.89, 2.11], "O88": [6.27, 7.04, 4.18], "O89": [4.9, 2.24, 6.76], "O90": [5.87, 8.63, 8.04], "O91": [10.81, 4.87, 1.8], "O92": [6.27, 1.91, 0.17], "O93": [0.72, 1.14, 7.0], "O94": [8.09, 4.01, 0.23], "O95": [6.27, 10.57, 2.16], "O96": [10.72, 7.36, 6.23], "O97": [2.37, 8.43, 0.4], "O98": [3.75, 7.97, 5.53], "O99": [9.25, 10.14, 6.7], "O100": [8.51, 7.34, 7.49], "O101": [0.61, 8.02, 3.7], "O102": [9.55, 9.42, 9.36], "O103": [4.92, 3.32, 8.99], "O104": [7.22, 8.08, 9.89], "O105": [3.35, 6.57, 10.04], "O106": [1.63, 10.9, 9.43], "O107": [9.58, 1.03, 8.72], "Nb108": [9.47, 2.66, 7.6]}}, "gap_in_hse06_ev": 5.43, "gap_in_r2scan_ev": 4.33, "levels": [{"charges": "+1/0", "above_valence_edge_in_hse06_ev": 3.64, "below_conduction_edge_in_hse06_ev": 1.79, "above_valence_edge_in_r2scan_ev": 2.99}, {"charges": "0/−1", "above_valence_edge_in_hse06_ev": 4.38, "below_conduction_edge_in_hse06_ev": 1.05, "above_valence_edge_in_r2scan_ev": 3.66}], "vertical_levels": [{"from_charge": "+1", "to_charge": "0", "above_valence_edge_in_hse06_ev": 4.75, "below_conduction_edge_in_hse06_ev": 0.68}, {"from_charge": "0", "to_charge": "+1", "above_valence_edge_in_hse06_ev": 2.52, "below_conduction_edge_in_hse06_ev": 2.91}, {"from_charge": "0", "to_charge": "−1", "above_valence_edge_in_hse06_ev": 5.37, "below_conduction_edge_in_hse06_ev": 0.06}, {"from_charge": "−1", "to_charge": "0", "above_valence_edge_in_hse06_ev": 3.3, "below_conduction_edge_in_hse06_ev": 2.13}], "u_by_charge_in_hse06_ev": {"0": 0.74}, "states_in_hse06": [{"charge": "+1", "unpaired_electrons": 0, "lowest_of_the_charges_tried_at_fermi_levels": "below 3.64 eV", "formation_energy_in_r2scan_ev": 0.39, "correction_included_in_hse06_ev": -0.01, "bonds_of_the_added_Nb": "O at 1.86, O at 1.86, O at 1.90, O at 1.95, O at 2.13, O at 2.58 Å", "unpaired_electrons_tried_in_either_method": [0], "starts": {"HSE06": 1, "r²SCAN": 6}, "largest_force_ev_per_angstrom": 0.034, "relaxed_positions_of_atoms_that_moved_over_0.15_angstrom": {"Hf11": [5.75, 4.38, 7.35], "O93": [0.92, 1.03, 7.01], "O106": [1.53, 10.87, 9.53], "O107": [9.53, 1.22, 8.59], "Nb108": [9.22, 2.8, 7.66]}}, {"charge": "0", "unpaired_electrons": 1, "carriers": "on or beside the defect", "lowest_of_the_charges_tried_at_fermi_levels": "above 3.64 eV and below 4.38 eV", "formation_energy_in_r2scan_ev": 3.38, "bonds_of_the_added_Nb": "O at 1.90, O at 1.94, O at 2.00, O at 2.14, O at 2.16, O at 2.52 Å", "atoms_with_most_spin": [{"atom": "Nb108", "spin": 0.77}], "unpaired_electrons_tried_in_either_method": [1], "starts": {"HSE06": 1, "r²SCAN": 9}, "largest_force_ev_per_angstrom": 0.032}, {"charge": "−1", "unpaired_electrons": 2, "carriers": "on or beside the defect", "lowest_of_the_charges_tried_at_fermi_levels": "above 4.38 eV", "formation_energy_in_r2scan_ev": 7.04, "correction_included_in_hse06_ev": 0.19, "bonds_of_the_added_Nb": "O at 1.97, O at 2.02, O at 2.05, O at 2.16, O at 2.19, O at 2.68 Å", "atoms_with_most_spin": [{"atom": "Nb108", "spin": 1.47}], "unpaired_electrons_tried_in_either_method": [0, 2], "starts": {"HSE06": 1, "r²SCAN": 10}, "largest_force_ev_per_angstrom": 0.023, "relaxed_positions_of_atoms_that_moved_over_0.15_angstrom": {"Hf35": [7.62, 0.78, 5.61], "O42": [8.45, 5.02, 6.37], "O67": [7.22, 2.78, 7.88], "O73": [10.73, 4.18, 6.39], "Nb108": [9.87, 2.55, 7.58]}}]}